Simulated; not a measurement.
{"formula": "SrLaAuS3", "space_group": "Cmcm", "property": "Seebeck coefficient against doping and temperature", "of": {"carriers": "holes"}, "method": {"name": "Boltzmann equation at a constant relaxation time, on r²SCAN's bands with spin–orbit coupling", "program": "The DFT code and BoltzTraP2 26.3.1", "known_error": "In our only tests with gaps over 1 eV in r²SCAN, on three oxides and TiCoSb, whose gaps reach 2.2 eV, it fell short of all 14 measured coefficients, typically by a third. Our checks add no k-points between the lines that a note describes, so a value can occasionally be off by several times what they show, above all where many bands cross near an edge, as in a supercell."}, "notes": ["Each mass is that of one parabolic band with as many holes and the same conductivity or Seebeck coefficient.", "The values without an axis are for grains of all orientations side by side.", "While one sign of carrier conducts, the coefficient depends on how the relaxation time changes with energy, and not on its length. The second set of values has scattering in proportion to the density of states, which in doped crystals missed measurements by more, nearly always falling short, and sometimes had the wrong sign.", "Doping only moves the Fermi level in the static crystal's bands, which is crude at 10²¹ per cm³. Phonon drag and polarons are left out, and whether the crystal can be so doped or so heated isn't calculated.", "The remaining notes are on the crystal's structure and ground state.", "The gap in r²SCAN is typically 20 to 30% too narrow, by our tests."], "caution": "Some of these results are doubtful; see the notes after them.", "structure": {"cell": {"a": 4.126, "b": 13.342, "c": 10.78}, "sites": [["Sr", "4c", 0, 0.2474, 0.25], ["La", "4a", 0, 0, 0], ["Au", "4c", 0, 0.5282, 0.25], ["S", "4c", 0, 0.9107, 0.25], ["S", "8f", 0, 0.3559, 0.569]], "relaxed_in": "r²SCAN", "starting_structure": "a calculated one from the Open Quantum Materials Database"}, "values": {"net_doping_per_cm3": [1e+18, 1e+19, 1e+20, 1e+21], "seebeck_coefficient_microvolt_per_K": {"300 K": [545, 350, 180, 80], "600 K": [686, 488, 298, 142], "900 K": [758, 560, 364, 185]}, "seebeck_coefficient_with_scattering_by_density_of_states_microvolt_per_K": {"300 K": [459, 264, 92, 19], "600 K": [579, 381, 192, 60], "900 K": [656, 458, 264, 103]}, "seebeck_coefficient_by_axis_microvolt_per_K": {"a": {"300 K": [532, 337, 170, 88], "600 K": [682, 485, 296, 145], "900 K": [756, 558, 362, 184]}, "b": {"300 K": [556, 361, 187, 96], "600 K": [702, 505, 314, 160], "900 K": [772, 574, 378, 195]}, "c": {"300 K": [565, 370, 196, 58], "600 K": [682, 484, 291, 123], "900 K": [751, 553, 357, 180]}}, "conductivity_over_relaxation_time_1e18_per_ohm_m_s": {"300 K": [0.019, 0.18, 1.6, 11], "600 K": [0.013, 0.13, 1.2, 10], "900 K": [0.01, 0.1, 1.0, 8.8]}, "conductivity_over_relaxation_time_by_axis_1e18_per_ohm_m_s": {"a": {"300 K": [0.032, 0.31, 2.6, 17], "600 K": [0.021, 0.21, 2.0, 16], "900 K": [0.016, 0.16, 1.6, 14]}, "b": {"300 K": [0.0092, 0.091, 0.84, 6.1], "600 K": [0.0071, 0.071, 0.69, 6.0], "900 K": [0.0061, 0.061, 0.6, 5.5]}, "c": {"300 K": [0.015, 0.15, 1.4, 10], "600 K": [0.011, 0.11, 1.1, 8.2], "900 K": [0.0085, 0.084, 0.83, 7.0]}}, "undoped_seebeck_coefficient_microvolt_per_K": {"900 K": -734}, "undoped_seebeck_coefficient_with_scattering_by_density_of_states_microvolt_per_K": {"900 K": -1039}, "undoped_seebeck_coefficient_by_axis_microvolt_per_K": {"a": {"900 K": -693}, "b": {"900 K": -812}, "c": {"900 K": -732}}, "undoped_conductivity_over_relaxation_time_1e18_per_ohm_m_s": {"900 K": 4e-05}, "undoped_conductivity_over_relaxation_time_by_axis_1e18_per_ohm_m_s": {"a": {"900 K": 5.6e-05}, "b": {"900 K": 3.1e-05}, "c": {"900 K": 3.4e-05}}, "undoped_carriers_of_each_sign_per_cm3": {"900 K": 710000000000000.0}, "fermi_level_below_the_valence_band_top_eV": {"300 K": [-0.1, -0.04, 0.04, 0.15], "600 K": [-0.27, -0.15, -0.03, 0.13], "900 K": [-0.48, -0.3, -0.12, 0.09]}, "conductivity_mass_in_electron_masses": {"300 K": [1.5, 1.5, 1.7, 2.5], "600 K": [2.2, 2.2, 2.3, 2.8], "900 K": [2.8, 2.8, 2.8, 3.2]}, "seebeck_mass_in_electron_masses": {"300 K": [1.5, 1.5, 1.7, 2.8], "600 K": [2.2, 2.2, 2.3, 2.8], "900 K": [2.6, 2.6, 2.6, 2.8]}, "highest_power_factor_over_relaxation_time_1e10_W_per_m_K2_s": {"300 K": 7.3, "600 K": 20, "900 K": 30}, "doping_at_that_power_factor_per_cm3": {"300 K": 7e+20, "600 K": 1e+21, "900 K": 1e+21}, "seebeck_coefficient_at_that_power_factor_microvolt_per_K": {"300 K": 93, "600 K": 142, "900 K": 185}, "with_a_coefficient_of_at_least_100_microvolt_per_K": {"highest_power_factor_over_relaxation_time_1e10_W_per_m_K2_s": {"300 K": 7.3}, "doping_at_that_power_factor_per_cm3": {"300 K": 6e+20}, "seebeck_coefficient_at_that_power_factor_microvolt_per_K": {"300 K": 101}}, "gap_of_these_bands_eV": 1.9}, "ground_state": {"method": "r²SCAN", "program": "dft", "energy_above_hull_meV_per_atom": 77, "magnetic_order": "none"}, "notes_on_the_results": {"notes": ["The bands have a gap of 1.90 eV, against a gap of 1.97 eV without spin–orbit coupling. r²SCAN puts empty f bands too low and filled ones too high, so these results would be unreliable if the narrow f bands of La lay near a band edge, which this calculation doesn't tell.", "Within 0.3 eV of their top, the valence bands have maxima at Γ (one valley), at Γ (one valley, 0.09 eV lower) and at Γ (one valley, 0.18 eV lower).", "The sums count the calculated bands' states within 1.2 eV of the band edges, with BoltzTraP2's limit on the Fermi function's argument (fd._FD_XMAX) set to 60. For the second set, our script finds the mean squared velocity at each energy in bins of 0.005 meV, on up to eight randomly shifted k-meshes.", "BoltzTraP2 interpolated the bands from 268 k-points that symmetry leaves distinct, and misses further points near the edges by about 1 meV. The crystal's lattice planes lie up to 10.8 Å apart, so each k-point near a band edge was put on a line of 12 across the zone, at right angles to those planes. As a check, the sums were repeated with lines of half as many, and with a Fourier series that is smoother from one line to the next, each time with other random shifts. That changes the given tables of Seebeck coefficients and conductivities by 3% or less, with a coefficient's size taken as at least 86 μV/K and at most 500.", "The undoped values hang on the gap, and the coefficient above all on the assumption that electrons and holes have the same relaxation time. At 900 K they hold only for a perfect crystal, since a real one's defects can outnumber so few carriers. At 300 and 600 K so few carriers cross the gap that they aren't given.", "The highest power factor is sought among the dopings of 10¹⁷ to 10²¹ per cm³ that give the coefficient the carriers' own sign, and leave the Fermi level within 0.5 eV of the gap. At 600 and 900 K it is still rising at one of those limits. At 300 K its coefficient is under 100 μV/K in size, so the carriers' own conduction of heat would leave a poor thermoelectric."]}, "run_times": {"this_property": ["r²SCAN+SOC single point with band energies, 3 runs (12 atoms, 48 k-points): from 22 s (bands at 25 k-points) to 33 s (bands at 61 k-points) on 16 vCPUs (Intel Xeon), summing to 85 s.", "r²SCAN+SOC single point with band energies (12 atoms, 48 k-points, bands at 182 k-points): 2.6 min on 16 vCPUs (Intel Xeon).", "BoltzTraP2, band interpolation and Boltzmann transport, 3 runs (12 atoms, 12 bands): from 8 s (178 irreducible k-points) to 11 s (268 irreducible k-points) on 4 vCPUs (AMD EPYC), summing to 29 s.", "BoltzTraP2, band interpolation and search for valleys (12 atoms, 12 bands, 92 irreducible k-points): 2 s on 4 vCPUs (AMD EPYC).", "Together these used 66 vCPU-minutes."]}}